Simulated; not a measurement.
{"formula": "NaAgInCl6", "space_group": "P312", "property": "plasma frequency and Fermi velocity", "method": {"name": "r²SCAN+rVV10", "program": "The DFT code and BoltzTraP2 26.3.1", "known_error": "In our tests on 28 metals, its plasma frequencies missed the measured ones by 13% in the median and were mostly too high, most of all in the magnets Fe and FeSn, at 1.7 and 2.6 times the measured."}, "notes": ["BoltzTraP2 interpolated the bands from 328 irreducible k-points. The sums over the Fermi surface are at 300 K, without spin–orbit coupling. The plasma frequency is Drude's, unscreened. All electrons are taken to have one mean free path λ, which isn't calculated. Correlations that make electrons heavier are left out.", "These are the figures of the magnetic order that is given, and can change much with that order.", "The remaining notes are on the crystal's structure and ground state.", "Without a U, r²SCAN+rVV10 can turn an insulating oxide or halide with moments into a metal.", "r²SCAN+rVV10 can give a metal moments that are too large, or that the real one lacks, and can choose the wrong order."], "caution": "The crystal's structure or ground state is in some doubt; see the notes after the results.", "structure": {"cell": {"a": 6.527, "c": 5.975}, "sites": [["Na", "1a", 0, 0, 0], ["Ag", "1d", "1/3", "2/3", 0.5], ["In", "1f", "2/3", "1/3", 0.5], ["Cl", "6l", 0.3589, 0.0077, 0.2576]], "relaxed_in": "r²SCAN+rVV10", "starting_structure": "a calculated one from the Alexandria database"}, "values": {"plasma_frequency_eV": 0.91, "rms_fermi_velocity_1e5_m_per_s": 1.07, "resistivity_times_mean_free_path_1e-16_ohm_m2": 66.9, "lowest_plasma_frequency_eV": 0.83, "highest_plasma_frequency_eV": 1.06, "resistivity_times_mean_free_path_along_best_axis_1e-16_ohm_m2": 49.0, "resistivity_times_mean_free_path_along_worst_axis_1e-16_ohm_m2": 82.0, "spin_polarisation_of_current_percent": -100}, "ground_state": {"method": "r²SCAN+rVV10", "program": "dft", "energy_above_hull_meV_per_atom": 33, "magnetic_order": "ferromagnetic"}, "notes_on_the_results": {"notes": ["The plasma frequency is 0.83 eV in the ab plane and 1.06 along c, with a root mean square of 0.91.", "The resistivity times λ is 82.0 × 10⁻¹⁶ Ω m² in the ab plane and 49.0 along c, with a harmonic mean of 66.9.", "The mean plasma frequency is 0.00 eV for the majority spin and 0.91 eV for the minority spin, which add in squares. In these sums the two spins have 0.00 and 0.68 states per eV and atom. With one relaxation time, the current's spin polarisation is 100%, in favour of the minority spin.", "The remaining notes are on the crystal's structure and ground state.", "The Ag ions lie on a symmetry axis and, by a rough count from the net moment, may have their d level partly filled. Uniform strains that split it led to no clearly lower state, but no run started from a Jahn–Teller distortion that alternates from ion to ion. So r²SCAN+rVV10 could have missed a gap that needs such a distortion, or an order of the orbitals or charges."]}, "run_times": {"this_property": ["r²SCAN+rVV10 single point with band energies, 5 runs (9 atoms, 768 k-points, spin-polarised): from 31 s (bands at 52 k-points) to 78 s (bands at 320 k-points) on 16 vCPUs (Intel Xeon), summing to 4.1 min.", "BoltzTraP2, band interpolation and Boltzmann transport, 3 runs (9 atoms, 4 bands): from 3 s (52 irreducible k-points) to 3 s (328 irreducible k-points) on 4 vCPUs (Intel Xeon), summing to 9 s.", "Together these used 66 vCPU-minutes."]}}